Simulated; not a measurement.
{"formula": "BaMnCr2O8", "space_group": "P-3m1", "property": "magnetocrystalline anisotropy and orbital moments", "method": {"name": "r²SCAN with spin–orbit coupling, by second variation with a local stand-in for r²SCAN's exchange–correlation kernel in the spins' response", "program": "dft", "known_error": "Our tests hardly cover such a crystal, and so don't give its error."}, "notes": ["These values belong to the calculated collinear order, which may well not be the real one, and another order would have others.", "Orbital moments are means over a site's atoms, within atomic spheres, in second variation, and positive where parallel to the atom's spin.", "The finest k-mesh has 576 points, with 111 empty bands and a smearing of 0.05 eV.", "The anisotropy is for 0 K, and includes the dipolar energy. We haven't tested the orbital moments against measurements.", "The remaining notes are on the crystal's structure and ground state.", "In our tests on oxides of divalent Mn or Ni, the gap in r²SCAN with a U was mostly too narrow, by up to 1.8 eV.", "r²SCAN+U can choose the wrong magnetic order, or give one to a crystal that really has none."], "caution": "Some of these results are doubtful; see the notes after them.", "values": {"anisotropy_constant_MJ_per_m3": -0.067, "anisotropy_energy_meV_per_magnetic_atom": -0.079, "easy_plane_at_right_angles_to": "c", "direction_is_clear_of_the_known_error": null, "field_that_turns_it_out_of_the_plane_T": 0.55, "spin_magnetisation_T": 0.31, "orbital_moments_μB": {"spins along c": {"Mn": -0.002, "Cr": -0.002}, "spins along a": {"Mn": -0.003, "Cr": -0.001}}}, "structure": {"cell": {"a": 5.486, "c": 7.303}, "sites": [["Ba", "1a", 0, 0, 0], ["Mn", "1b", 0, 0, 0.5], ["Cr", "2d", "1/3", "2/3", 0.2436], ["O", "2d", "1/3", "2/3", 0.0208], ["O", "6i", 0.1688, 0.8312, 0.3141]], "relaxed_in": "r²SCAN+U (U = 1.7 eV on Mn and 1 eV on Cr)", "starting_structure": "a calculated one from the Alexandria database"}, "ground_state": {"method": "r²SCAN+U", "program": "dft", "energy_above_hull_meV_per_atom": 48, "magnetic_order": "ferromagnetic", "kind_of_order_is_decided_in_this_method": false}, "notes_on_the_results": {"notes": ["These values may be far off, even in sign, since it is an insulator whose Cr has 0 of one spin's d orbitals, and none of the other's, over 80% full.", "Spin–orbit coupling is added to the collinear state by second variation. In r²SCAN the spin moments within atomic spheres are Mn 4.01, Cr 0.16 μB. This calculation leaves out the U, so its moments and gap differ from the ground state's. Without spin–orbit coupling, and on a rough k-mesh, the gap is about 1.4 eV.", "The spins come out lying in the plane at right angles to c. Along c they cost 0.079 meV per magnetic atom more, so K = −0.067 MJ/m³. In our tests on insulators semilocal functionals have missed by as much as this K, so which direction is easiest is in some doubt.", "In meV per magnetic atom, the energy along a less that along c is made of −0.060 from spin–orbit coupling in second variation and −0.019 from the dipolar fields of every atom's moment, an anion's too (without a sample's shape). Half the change in each element's spin–orbit energy is Ba −0.001, Mn −0.023, Cr −0.040, O +0.005. That splits what two elements cause together equally between them, and would add up to the first part if second order were exact.", "As a magnet it has no easy axis, and so no magnetic hardness.", "The remaining notes are on the crystal's structure and ground state.", "The magnetic order is undecided, since the lowest states are too close to rank with confidence.", "The gap depends on the order: in r²SCAN+U and on the same k-points, another state, with opposed spins and no net moment, has a gap that is 0.07 eV wider."]}, "run_times": {"this_property": ["r²SCAN single point with force-theorem magnetic anisotropy (12 atoms, 72 k-points, spin-polarised): 38 s on 4 vCPUs (AMD EPYC).", "r²SCAN single point with force-theorem magnetic anisotropy (12 atoms, 72 k-points, 576-point k-mesh for the non-self-consistent bands, spin-polarised): 27 s on 16 vCPUs (AMD EPYC).", "pymatgen, Ewald sums of magnetic dipoles: 1 s on 4 vCPUs (AMD EPYC).", "Together these used 9.8 vCPU-minutes."]}}